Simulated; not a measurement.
{"formula": "CrF3·9H2O", "space_group": "R3", "property": "electric field gradients and quadrupole couplings", "method": {"name": "r²SCAN+U+rVV10 (U = 1 eV on Cr)", "program": "dft", "known_error": "In our tests on 74 crystals, none a known magnet or with a U, 83 quadrupole couplings lay typically 10% from the measured ones, but small ones can be far off, and in four salts with nearly degenerate d orbitals Fe's Mössbauer splittings were mostly 1.6 to 3 times too large."}, "notes": ["The gradients are for atoms at rest. Vzz is the tensor's principal value of largest size. A coupling is the size of eQVzz/h, for the isotope's tabulated quadrupole moment Q (Stone, IAEA, INDC(NDS)-0833, 2021). A site's number counts its element's sites in the structure's order.", "The gradients are those of the magnetic state, whose order, uneven filling of the orbitals or slight distortion can give a site a gradient or an asymmetry that the structure's symmetry forbids. Where it makes a site's atoms differ, the largest is given. An NQR line leaves out the hyperfine field of that order, which would split it.", "Our tests had no ²H. Where water or a CH₃, NH₃ or NH₄ group turns, a measured coupling is an average, and can be far smaller.", "The remaining notes are on the crystal's structure and ground state.", "In our tests on oxides, the gap in r²SCAN with a U missed measured ones by 0.5 eV on average, and was about as often too wide as too narrow.", "r²SCAN+U+rVV10 can choose the wrong magnetic order, or give one to a crystal that really has none."], "caution": "Some of these results are doubtful; see the notes after them.", "structure": {"cell": {"a": 10.603, "c": 8.226}, "sites": [["Cr", "3a", 0, 0, 0], ["O", "9b", -0.0036, 0.1517, 0.1345], ["O", "9b", 0.1535, 0.1559, 0.868], ["O", "9b", 0.1852, 0.4285, 0.1001], ["H", "9b", 0.0451, 0.8551, 0.758], ["H", "9b", 0.0771, 0.4821, 0.7847], ["H", "9b", 0.1447, 0.4807, 0.162], ["H", "9b", 0.1484, 0.739, 0.5563], ["H", "9b", 0.1772, 0.7202, 0.1528], ["H", "9b", 0.1833, 0.0441, 0.2466], ["F", "9b", 0.0858, 0.5719, 0.2496]], "relaxed_in": "r²SCAN+U+rVV10 (U = 1 eV on Cr)", "starting_structure": "a calculated one from the Materials Project"}, "values": {"sites": {"Cr": {"Vzz_1e21_V_per_m2": 0.39, "asymmetry": 0.0, "isotope": "53Cr", "quadrupole_coupling_size_MHz": 1.41, "highest_NQR_line_MHz": 0.703}, "O1": {"Vzz_1e21_V_per_m2": -13.3, "asymmetry": 0.46, "Vzz_axis": "at 85° to the line to its nearest atom, an H", "isotope": "17O", "quadrupole_coupling_size_MHz": 8.21, "highest_NQR_line_MHz": 2.37}, "O2": {"Vzz_1e21_V_per_m2": -13.4, "asymmetry": 0.46, "Vzz_axis": "at 86° to the line to its nearest atom, an H", "isotope": "17O", "quadrupole_coupling_size_MHz": 8.28, "highest_NQR_line_MHz": 2.39}, "O3": {"Vzz_1e21_V_per_m2": -10.3, "asymmetry": 0.93, "Vzz_axis": "at 90° to the line to its nearest atom, an H", "isotope": "17O", "quadrupole_coupling_size_MHz": 6.36, "highest_NQR_line_MHz": 1.7}, "H1": {"Vzz_1e21_V_per_m2": 2.8, "asymmetry": 0.16, "isotope": "2H", "quadrupole_coupling_size_MHz": 0.193, "highest_NQR_line_MHz": 0.153}, "H2": {"Vzz_1e21_V_per_m2": 2.63, "asymmetry": 0.16, "isotope": "2H", "quadrupole_coupling_size_MHz": 0.182, "highest_NQR_line_MHz": 0.144}, "H3": {"Vzz_1e21_V_per_m2": 2.86, "asymmetry": 0.11, "isotope": "2H", "quadrupole_coupling_size_MHz": 0.198, "highest_NQR_line_MHz": 0.154}, "H4": {"Vzz_1e21_V_per_m2": 2.7, "asymmetry": 0.16, "isotope": "2H", "quadrupole_coupling_size_MHz": 0.186, "highest_NQR_line_MHz": 0.147}, "H5": {"Vzz_1e21_V_per_m2": 2.98, "asymmetry": 0.1, "isotope": "2H", "quadrupole_coupling_size_MHz": 0.206, "highest_NQR_line_MHz": 0.16}, "H6": {"Vzz_1e21_V_per_m2": 2.73, "asymmetry": 0.17, "isotope": "2H", "quadrupole_coupling_size_MHz": 0.189, "highest_NQR_line_MHz": 0.149}, "F": {"Vzz_1e21_V_per_m2": -1.35, "asymmetry": 0.79}}}, "ground_state": {"method": "r²SCAN+U+rVV10", "program": "dft", "energy_above_hull_meV_per_atom": 5, "magnetic_order": "ferromagnetic", "kind_of_order_is_decided_in_this_method": false}, "notes_on_the_results": {"notes": ["By Löwdin's projections, O1's p orbital along the axis of Vzz holds 1.94 electrons, and the two across it 1.57 each on average; O2's p orbital along the axis of Vzz holds 1.94 electrons, and the two across it 1.58 each on average; O3's p orbital along the axis of Vzz holds 1.86 electrons, and the two across it 1.59 each on average. These counts move charge from anions to cations, so they compare only between sites with like neighbours, and to about 0.03 electron. In our tests such counts followed large changes of a gradient, but not always those of about 10%.", "Where the asymmetry is near 1, Vzz's sign and axis say little.", "The remaining notes are on the crystal's structure and ground state.", "The magnetic order is undecided, since the lowest states are too close to rank with confidence."]}, "run_times": {"this_property": ["r²SCAN+U+rVV10 single point with electric field gradients (31 atoms, 160 k-points, spin-polarised): 28 s on 16 vCPUs (AMD EPYC).", "r²SCAN+U+rVV10 single point (31 atoms, 160 k-points, spin-polarised): 35 s on 16 vCPUs (AMD EPYC).", "Together these used 17 vCPU-minutes."]}}